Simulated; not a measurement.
{"formula": "LaZnGa", "space_group": "P6_3/mmc", "property": "electron–phonon coupling and superconductivity", "method": {"name": "An attempt at harmonic phonons and their coupling to the electrons by linear response in r²SCAN, without spin–orbit coupling", "program": "dft", "known_error": "In our tests, several metals that have been made had an imaginary phonon in PBEsol, and of the 48 that didn't, three had one in r²SCAN."}, "notes": ["The remaining notes are on the crystal's structure and ground state.", "A real form can lie above another if it is made at high pressure or temperature. DFT can also misrank two forms, as r²SCAN puts rutile above anatase, and hcp Co above bcc."], "caution": "The crystal's structure or ground state is in some doubt; see the notes after the results.", "values": {"electron_phonon_coupling_lambda": null, "superconducting_temperature_K": null}, "structure": {"cell": {"a": 4.493, "c": 8.049}, "sites": [["La", "2a", 0, 0, 0], ["Zn", "2c", "1/3", "2/3", 0.25], ["Ga", "2d", "1/3", "2/3", 0.75]], "relaxed_in": "r²SCAN", "starting_structure": "a calculated one from the Materials Project"}, "ground_state": {"method": "r²SCAN", "program": "dft", "energy_above_hull_meV_per_atom": 24, "magnetic_order": "none"}, "notes_on_the_results": {"notes": ["No value is given. In r²SCAN it has an imaginary harmonic phonon, of 12.4i meV at Γ. The crystal may distort, or be held by its atoms' own motion, or the functional may be wrong. In that phonon, Ga has 55% of the atoms' mean square displacement and Zn 45%. That displacement is 100% along c. Of the mean square motion between Ga and its nearest neighbours (Zn), nearly all is across the bonds.", "The remaining notes are on the crystal's structure and ground state.", "The crystal lies 24 meV per atom above another structure of this formula, one built by analogy with a form of ErZnGa, in space group P6_3mc."]}, "run_times": {"this_property": ["r²SCAN single point, 2 runs (6 atoms): 5 s (75 k-points) and 10 s (726 k-points) on 4 vCPUs (AMD EPYC).", "r²SCAN relaxation (6 atoms, 405 k-points, 2 steps): 10 s on 4 vCPUs (AMD EPYC).", "r²SCAN DFPT electron–phonon coupling with its ground state, Boltzmann resistivity and Eliashberg equations, stopped early after an imaginary phonon (6 atoms, 144 k-points, 18-point q-mesh): 77 s on 16 vCPUs (AMD EPYC).", "Together these used 22 vCPU-minutes."]}}